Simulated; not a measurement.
{"formula": "Ba8Al10O5(BO3)12", "space_group": "P-1", "property": "point defect", "of": {"defect": "Be on B's site", "site": ["B", "2i", 0.3195, 0.151, 0.0915]}, "method": {"name": "r²SCAN supercell at one k-point, searched from several starting structures in PBEsol, corrected for its size, and set against HSE06's band edges", "program": "VASP 6.6.1, with our DFT code for the band edges and the permittivity, and pydefect 0.10.1 for the correction", "known_error": "Twenty-four acceptors' levels were 0.26 eV from measured ones on average, and mostly too deep, and localised holes were up to 0.8 eV too deep; formation energies were 0.5 eV off for Schottky and Frenkel pairs, nearly all in halides, and a like calculation of neutral oxygen vacancies was 0.8 eV off."}, "notes": ["The remaining notes are on the crystal's structure and ground state.", "The gap in r²SCAN is typically 20 to 30% too narrow, by our tests."], "caution": "Some of these results are doubtful; see the notes after them.", "values": {"host_band_gap_eV": 6.25, "stable_charges": [0, -1], "further_charges_may_be_stable": true, "transition_levels": [{"charges": "0/-1", "above_valence_band_eV": 1.88, "below_conduction_band_eV": 4.37, "kind": "hole localised at the defect"}], "formation_energy_with_fermi_level_at_valence_band_top_eV": {"+1": 2.29, "0": 1.81, "-1": 3.69}, "formation_energy_with_fermi_level_in_mid_gap_eV": 0.56, "growth_for_these_energies": {"favours_the_defect": "most", "chemical_potentials_from_elements_at_0_K_eV": {"Be": -4.96, "B": -5.22}, "in_equilibrium_with": ["O₂ gas at 1000 K and 1 bar", "solid BaAl₂O₄ from the Materials Project", "solid BaBe₂(BO₃)₂ from the Materials Project"]}, "unpaired_electrons": {"0": 1, "-1": 0}, "capture_of_a_carrier": {"charge_before": 0, "captures": "electron", "zero_phonon_line_eV": 4.37, "relaxation_energy_eV": 1.38, "mean_phonon_energy_meV": 76, "huang_rhys_factor": null, "classical_barrier_to_nonradiative_capture_eV": 1.62, "emission_peak_if_radiative_eV": 2.99, "emission_width_at_300_K_eV": 0.81}}, "structure": {"cell": {"a": 9.255, "b": 9.823, "c": 11.109, "alpha": 76.17, "beta": 73.37, "gamma": 78.04}, "sites": [["Ba", "2i", 0.2764, 0.448, 0.8558], ["Ba", "2i", 0.2891, 0.5565, 0.443], ["Ba", "2i", 0.2897, 0.072, 0.4465], ["Ba", "2i", 0.3041, 0.9251, 0.8476], ["Al", "2i", 0.0481, 0.1605, 0.0073], ["Al", "2i", 0.0797, 0.292, 0.7068], ["Al", "2i", 0.0839, 0.7888, 0.7035], ["Al", "2i", 0.3696, 0.863, 0.2045], ["Al", "2i", 0.3973, 0.3659, 0.1866], ["B", "2i", 0.0605, 0.9243, 0.3369], ["B", "2i", 0.0685, 0.426, 0.3344], ["B", "2i", 0.3195, 0.151, 0.0915], ["B", "2i", 0.3823, 0.6585, 0.0601], ["B", "2i", 0.401, 0.2154, 0.6562], ["B", "2i", 0.4035, 0.7153, 0.645], ["O", "1a", 0, 0, 0], ["O", "2i", 0.0344, 0.562, 0.3595], ["O", "2i", 0.0372, 0.0622, 0.3529], ["O", "2i", 0.053, 0.6355, 0.6663], ["O", "2i", 0.0594, 0.1353, 0.6659], ["O", "2i", 0.0593, 0.2857, 0.8665], ["O", "2i", 0.0746, 0.7686, 0.8643], ["O", "2i", 0.2041, 0.8472, 0.3304], ["O", "2i", 0.214, 0.3568, 0.3209], ["O", "2i", 0.2408, 0.1173, 0.0185], ["O", "2i", 0.2741, 0.3138, 0.6346], ["O", "2i", 0.2756, 0.8153, 0.6274], ["O", "2i", 0.3243, 0.2898, 0.0887], ["O", "2i", 0.3624, 0.7981, 0.0747], ["O", "2i", 0.3814, 0.554, 0.1672], ["O", "2i", 0.3953, 0.0429, 0.1674], ["O", "2i", 0.4039, 0.6351, 0.939], ["O", "2i", 0.4217, 0.5838, 0.6215], ["O", "2i", 0.4371, 0.0916, 0.6162], ["O", "2i", 0.4831, 0.2482, 0.7308], ["O", "2i", 0.4957, 0.2475, 0.3013]], "relaxed_in": "r²SCAN", "starting_structure": "a calculated one from the Materials Project"}, "ground_state": {"method": "r²SCAN", "program": "our DFT code", "energy_above_hull_meV_per_atom": 0, "magnetic_order": "none"}, "notes_on_the_results": {"notes": ["Charges from +1 to −1 were calculated, in a supercell of 71 atoms whose images lie 9.3 Å apart. There, at one mean-value k-point, away from Γ, VASP relaxed eleven defect structures with PBEsol, and then, with r²SCAN, the best at each charge that the defect held. A relaxation stops, often at its first step in the second functional, once it is predicted to gain under 4 meV more in the first or 8 meV in the second, and that gain is counted. One that runs out of steps may have up to 50 meV left. The size correction (after Kumagai and Oba) uses a static permittivity of 7.8 to 8.7 by axis. Of three sites it is on the one that is lowest at a charge of −1, by 0.10 and 0.29 eV in PBEsol. Its other charges were started only there, and on another site its levels may differ. Of the six sites that B has, only three were calculated.", "Aligned by the mean electrostatic potential, HSE06's valence-band top lies 0.87 eV below r²SCAN's, and its conduction-band bottom 0.28 eV above r²SCAN's, whose gap is 5.10 eV with the supercell's settings. Unless it is said below, a deep level stays put while those edges move, so its depth changes by that edge's shift.", "At the level (0/−1) the hole is localised on a single O (one with 1 Al, 2 Ba and 1 Be neighbours). Its energy is taken from the orbital that it empties, in the distorted cell with that orbital filled, since r²SCAN would spread it out, and moves with the valence-band top from r²SCAN to HSE06. It isn't known whether the defect can turn positive, since no starting structure put a second hole into the first one's distortion.", "At a charge of −1, it has 3 O at 1.52 to 1.55 Å, where B had 3 O at 1.37 to 1.39 Å. At a charge of 0 the defect has the localised hole. 75% of its orbital is on one O, with 17% in all on two more O nearby. The first O's bond to Be, of 1.53 Å, lengthens by 0.04 Å, its bond to Al, of 1.74 Å, lengthens by 0.06 Å, and its 2 bonds to Ba, of 2.68 to 3.07 Å, lengthen by between 0.13 and 0.40 Å. The O moves 0.23 Å relative to those neighbours. Farther out, one O at 2.74 Å moves most, by 0.38 Å.", "At a charge of +1 it or the atoms near it can rearrange, but the best such structure that was found misses being stable by 0.48 eV where it comes nearest: it has 3 O at 1.44 to 1.56 Å, where B had 3 O at 1.37 to 1.39 Å, and one O atom has moved 1.0 Å off its site, and two O have formed a bond of 1.55 Å.", "At a charge of 0 the defect can capture an electron from the conduction-band bottom, which frees 4.37 eV. The atoms then move, by 4.3 amu^½ Å in mass-weighted distance, and give 1.38 eV to phonons, so the emission peaks at 2.99 eV. Of that relaxation, 0.46 eV is the correction for the cell's size, mostly for the ions' polarisation beyond it. The motion and its forces are only those within the cell. By the forces that set off that motion, the phonons' mean energy is 76 meV, and so the Huang–Rhys factor is 18. That makes the band 0.76 eV wide at half its height in the cold, and 0.81 eV at 300 K. The two states' parabolas cross 1.6 eV up, which is the classical barrier to capture without light. Any error in HSE06's gap passes into these energies. Stiff modes rule the phonons' mean energy, and far softer ones the atoms' motion, so that Huang–Rhys factor can't be trusted. The electron is taken from its band's edge, though by this method it first traps itself in this crystal, by 0.33 eV, which would lower the zero-phonon line by as much. In our tests in GaN, this method's emission peaks were 0.15 to 0.9 eV too low.", "By this method a hole also traps itself in the perfect crystal, by 1.33 eV, so no more than the rest of its depth binds it to the defect.", "O₂ is taken as no richer than at 1000 K and 1 bar, and all else is at 0 K. With the Fermi level less than 2.56 eV below the conduction-band bottom its energy is below zero, so it would form until it had pushed the Fermi level back.", "Only the nearest neighbours are listed, so longer bonds may be left out. HSE06 often makes so wide a gap too narrow, by a few tenths of an eV or, in the widest, by over 2 eV, so levels may lie further from one edge or both than is given, and one just inside the true gap may be missed. The edges' error also passes into the formation energies of charged states, and of those with a shallow or localised carrier."]}, "run_times": {"this_property": ["Our DFT code, r²SCAN single point (71 atoms, 12 k-points): 17 s on 16 vCPUs (AMD EPYC).", "Our DFT code, HSE06 single point with band energies (71 atoms, 6 k-points, bands at 3 k-points): 6.1 min on 32 vCPUs (AMD EPYC).", "Our DFT code, r²SCAN single point with band energies (71 atoms, 36 k-points, bands at 4 k-points): 32 s on 16 vCPUs (AMD EPYC).", "Our DFT code, r²SCAN DFPT Γ-point phonons, permittivity and Born charges with their ground state (71 atoms, 12 k-points, further k-points of its own for the field's response): 5.9 min on 16 vCPUs (AMD EPYC).", "pydefect, finite-size charge corrections, 16 runs: 2 s each on 4 vCPUs (AMD EPYC), summing to 32 s.", "Its runs, timed or not, include those on the perfect crystal, and any on an element, but not those behind its hull of competing phases."]}}